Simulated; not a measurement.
{"formula": "Mg14MnVO16", "space_group": "P4/mmm", "property": "magnetic ordering temperature, exchange couplings and magnons", "method": {"name": "r²SCAN linear response, with a classical Monte Carlo", "program": "The DFT code and UppASD 6.0.2"}, "notes": ["The spins are turned slightly, with all the electrons free to relax, and the energy is mapped on E = −Σ J e·e over pairs of unit vectors, so a positive J favours parallel spins.", "The magnons are from linear spin-wave theory without anisotropy.", "The response leaves out the U with which the crystal was relaxed.", "The Curie–Weiss temperature is much rougher than an ordering temperature, and can have the wrong sign where couplings compete.", "A coupling's neighbours are the number of such pairs that an atom of its first site has, on average.", "The remaining notes are on the crystal's structure and ground state.", "In our tests on oxides, the gap in r²SCAN with a U missed measured ones by 0.5 eV on average, and was about as often too wide as too narrow.", "r²SCAN+U can choose the wrong magnetic order, or give one to a crystal that really has none."], "caution": "Some of these results are doubtful; see the notes after them.", "values": {"neel_temperature_K": null, "mean_field_temperature_K": 185, "curie_weiss_temperature_K": -159, "model_keeps_the_order": true, "magnon_bandwidth_meV": 33, "fastest_magnon_speed_km_per_s": 13, "slowest_magnon_speed_km_per_s": 2.2, "mean_spins_with_what_they_induce_μB": {"Mn": 4.97, "V": 2.96}, "chief_couplings": [{"pair": "Mn–Mn", "distance_Å": 4.23, "neighbours": 2, "spins": "opposed", "J_meV": -18.7}, {"pair": "V–V", "distance_Å": 4.23, "neighbours": 2, "spins": "opposed", "J_meV": -23.6}, {"pair": "Mn–V", "distance_Å": 5.99, "neighbours": 4, "spins": "opposed", "J_meV": -0.32}]}, "structure": {"cell": {"a": 8.465, "c": 4.233}, "sites": [["Mg", "2e", 0, 0.5, 0.5], ["Mg", "4k", 0.2506, 0.2506, 0.5], ["Mg", "4l", 0.2521, 0, 0], ["Mg", "4n", 0.2492, 0.5, 0], ["Mn", "1b", 0, 0, 0.5], ["V", "1d", 0.5, 0.5, 0.5], ["O", "1a", 0, 0, 0], ["O", "1c", 0.5, 0.5, 0], ["O", "2f", 0, 0.5, 0], ["O", "4j", 0.25, 0.25, 0], ["O", "4m", 0.2568, 0, 0.5], ["O", "4o", 0.2462, 0.5, 0.5]], "relaxed_in": "r²SCAN+U (U = 1.7 eV on Mn and 1 eV on V)", "starting_structure": "a calculated one from the Materials Project"}, "ground_state": {"method": "r²SCAN+U", "program": "dft", "energy_above_hull_meV_per_atom": 20, "magnetic_order": "antiferromagnetic"}, "notes_on_the_results": {"notes": ["In this calculation it is an insulator.", "All of one atom's couplings add up to: Mn +38.9, V +48.8 meV. In such a sum each counts as positive where it favours this order. The model fades them out between 7 and 14 Å, and each sum is of the faded ones, though the chief couplings are given whole. In the model, parallel spins lie 44 meV per spin above this order, with the structure held.", "In the model this order is stable against every small turn, so no spiral, canting or other order lies lower.", "In a classical Monte Carlo (UppASD) it orders at 37 K, against 185 K in mean field. Many other orders have almost the same energy, and the order in which the simulated sample began may only be frozen in, so the Monte Carlo's figure is an upper bound.", "The response is on a k-mesh of 32 points, with a smearing of 0.05 eV.", "With the same couplings, quantum spins that all had one S would have mean-field and Curie–Weiss temperatures (S + 1)/S times as large as these classical ones. But the model's moments differ in size, and if the real spins do too, no such factor holds.", "For Cr, Mn, Fe and Ni, r²SCAN's couplings are usually too strong (judging by Alaei et al., arXiv:2504.15764). Classical spins order too low, which partly hides that in the temperature.", "The remaining notes are on the crystal's structure and ground state.", "The lowest calculated mixture of competing phases rests on the fitted energy of Mn, with which that metal's compounds are usually off by 0.1 eV for each of its atoms, and seldom by over 0.3. Alloys and other metal-rich compounds of Mn are left out in r²SCAN+U, and one of them might lower the mixture."]}, "run_times": {"this_property": ["r²SCAN single point (64 atoms, 36 k-points, spin-polarised, light settings): 16 s on 16 vCPUs (AMD EPYC).", "r²SCAN single point with exchange couplings (64 atoms, 32 k-points, spin-polarised): 6.6 min on 16 vCPUs (Intel Xeon).", "UppASD, classical Heisenberg Monte Carlo temperature scan with the model's ground state and spin waves (4 spins and 132 couplings per cell, supercells of some thousands of spins): 2.1 min on 2 vCPUs (AMD EPYC).", "Together these used 1.9 vCPU-hours."]}}